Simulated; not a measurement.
{"formula": "Ba2SeS", "space_group": "R3m", "property": "orbital make-up of the electronic states", "method": {"name": "r²SCAN+rVV10, with Löwdin's projections of the states", "program": "our DFT code", "known_error": "In our tests on 61 crystals, our DFT code and VASP agreed within 0.05 eV on a centre and 1 point on a share nine times in ten, but another choice of orbitals often changes a share by 10 to 60% of itself, and typically moves a centre by 0.1 eV, or by 0.3 for an early metal's d and 0.7 for a metal's p."}, "notes": ["Our DFT code projects the states on free atoms' orbitals, made orthogonal by Löwdin's method, and our own script averages over energy, so counts and shares are approximate.", "A shell's centre is the mean energy of the middle 80% of its filled states, over all its element's atoms, and its marks are the means around their 10% and 90% points. Its count includes its share of the bonds, so a formally empty shell has one too.", "Energies are from the valence-band top, and states are counted down to −17 eV. A shell may have gaps between its marks, so its centre is a mean and needn't be a level. Weight in a distant band can pull a mark far out, and the centre too.", "The shares of the highest filled and the lowest empty state are means over any states that are degenerate with them. Those within 0.3 eV can differ, since a flatter band nearby can outweigh that state.", "The rest of the states lies in shells that aren't named, such as most elements' outer s, or in no orbital, as between the atoms. Most metals' empty p shells aren't projected on, so their neighbours' counts and shares take in part of that weight.", "The empty d shell of Ba is projected on for the shares, and not for the counts.", "The d shell of Ba is wide enough to take in part of the neighbours' states, so its weight in the filled states can be too high.", "These states are calculated without spin–orbit coupling, which would split Ba 5p and Se 4p.", "The remaining notes are on the crystal's structure and ground state.", "The gap in r²SCAN+rVV10 is typically 20 to 30% too narrow, by our tests."], "caution": "The crystal's structure or ground state is in some doubt; see the notes after the results.", "structure": {"cell": {"a": 4.488, "c": 23.534}, "sites": [["Ba", "3a", 0, 0, 0], ["Ba", "3a", 0, 0, 0.1736], ["Se", "3a", 0, 0, 0.4193], ["S", "3a", 0, 0, 0.5877]], "relaxed_in": "r²SCAN+rVV10", "starting_structure": "a calculated one from the Alexandria database"}, "values": {"filled_shells": {"Ba 5p": {"electrons_per_atom": 6.0, "centre_eV": -12.04, "lower_mark_eV": -12.7, "upper_mark_eV": -11.0}, "Se 4p": {"electrons_per_atom": 5.5, "centre_eV": -0.71, "lower_mark_eV": -1.6, "upper_mark_eV": -0.3}, "S 3p": {"electrons_per_atom": 5.5, "centre_eV": -1.23, "lower_mark_eV": -1.8, "upper_mark_eV": -0.5}}, "shares_within_0.3_eV_of_the_valence_band_top_percent": {"Se 4p": 71, "S 3p": 16, "Ba 5d": 10, "the rest": 3}, "shares_within_0.3_eV_of_the_conduction_band_bottom_percent": {"Ba 5d": 92, "Se 4p": 2, "S 3p": 1, "the rest": 5}, "shares_of_the_highest_filled_state_percent": {"Se 4p": 55, "S 3p": 41, "the rest": 4}, "shares_of_the_lowest_empty_state_percent": {"Ba 5d": 95, "Se 4p": 1, "the rest": 4}}, "ground_state": {"method": "r²SCAN+rVV10", "program": "our DFT code", "energy_above_hull_meV_per_atom": 79, "magnetic_order": "none"}, "notes_on_the_results": {"notes": ["The highest energy at which Ba 5p holds most of the states is −11.71 eV, and the next band begins 0.60 eV above that.", "The remaining notes are on the crystal's structure and ground state.", "Another structure of this formula, one from Alexandria in space group R-3m, lies 74 meV per atom below the crystal."]}, "run_times": {"this_property": ["Our DFT code, r²SCAN+rVV10 single point with density of states, 2 runs (4 atoms, 7×7×7 k-mesh, 15×15×15 k-mesh for the density of states): 21 to 33 s each on 16 vCPUs (Intel Xeon).", "Of these, the runs added for the analysis of the shells (methods run: r²SCAN+rVV10) used 5.6 vCPU-minutes.", "Of these, the runs added for the analysis of the band edges (methods run: r²SCAN+rVV10) used 8.8 vCPU-minutes.", "A calculation may also rest on runs that weren't added for it."]}}